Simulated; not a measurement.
{"formula": "SrIrIn4", "space_group": "Pmma", "property": "surface energy and work function", "of": {"face": "(1 0 1)", "termination": "half a plane of In, with Sr at 0.83 Å beneath it as cut"}, "method": {"name": "r²SCAN on a slab", "program": "dft", "known_error": "In our r²SCAN tests, work functions were 0.2 eV too low on average and up to 0.7 (37 faces of 16 crystals), and five elements' mean surface energies within 21% of measurement; compounds' are untested."}, "notes": ["The surface stress is rough: in our test on one face of a metal, it went from 0.8 to 1.9 N/m with the mesh and the thickness.", "The cut leaves half of one plane on each side, and a face that ends in a whole plane can have very different values.", "The cut breaks 21.8 Sr–In (3.38 to 3.74 Å), 13.9 In–In (3.11 to 3.36 Å) and 2.0 Ir–In (2.62 Å) bonds per nm², for the two new faces together.", "The slab is bare and stoichiometric. A learned potential (PET-OMat) chose its cut and starting positions, from which r²SCAN relaxed it. A reconstruction may have been missed, and no other thickness was tried.", "The values leave out spin–orbit coupling."], "values": {"surface_energy_J_per_m2": 0.89, "work_function_eV": 3.54, "tensile_surface_stress_averaged_over_directions_N_per_m": 0.9, "outer_atoms_move_out_from_slab_middle_A": {"In": 0.06}}, "structure": {"cell": {"a": 8.693, "b": 4.346, "c": 7.695}, "sites": [["Sr", "2e", 0.25, 0, 0.3948], ["Ir", "2e", 0.25, 0, 0.8107], ["In", "2a", 0, 0, 0], ["In", "2f", 0.25, 0.5, 0.0589], ["In", "4j", 0.067, 0.5, 0.6918]], "relaxed_in": "r²SCAN", "starting_structure": "a calculated one from the Materials Project", "slab": {"atoms": 48, "thickness_A": 11.5, "surface_cell": {"a": 4.35, "b": 23.22, "gamma": 90.0}}}, "ground_state": {"method": "r²SCAN", "program": "dft", "energy_above_hull_meV_per_atom": 0, "magnetic_order": "none"}, "notes_on_the_results": {"notes": ["Another cut of this face gives 0.91 J/m², as the mean of its two sides."]}, "run_times": {"this_property": ["The learned potential PET-OMat, first guess at the structure, which DFT may not use (12 atoms): 12 s on 4 vCPUs (Intel Xeon).", "The learned potential PET-OMat, screening and relaxations of candidate slabs, 3 runs (at most 112 atoms): from 59 s (1 face) to 3.4 min (13 faces) on 16 vCPUs (AMD EPYC), summing to 5.6 min.", "r²SCAN relaxation in a fixed cell, 5 runs (cell with vacuum): from 33 s (24 atoms, 45 k-points, 4 steps) to 2.2 min (48 atoms, 27 k-points, 8 steps) on 16 vCPUs (AMD EPYC), summing to 6.7 min.", "r²SCAN single point, 10 runs: from 22 s (12 atoms, 819 k-points) to 1.9 min (48 atoms, 52 k-points, cell with vacuum) on 16 vCPUs (AMD EPYC), summing to 9.5 min.", "Together these used 5.8 vCPU-hours.", "These runs were for 5 cuts of its faces together."]}}